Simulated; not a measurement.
{"formula": "ZrRhIrCu", "space_group": "Pmmm", "property": "plasma frequency and Fermi velocity", "method": {"name": "r²SCAN", "program": "The DFT code and BoltzTraP2 26.3.1", "known_error": "In our tests on 28 metals, its plasma frequencies missed the measured ones by 13% in the median and were mostly too high, most of all in the magnets Fe and FeSn, at 1.7 and 2.6 times the measured."}, "notes": ["BoltzTraP2 interpolated the bands from 544 irreducible k-points. The sums over the Fermi surface are at 300 K, without spin–orbit coupling. The plasma frequency is Drude's, unscreened. All electrons are taken to have one mean free path λ, which isn't calculated. Correlations that make electrons heavier are left out."], "values": {"plasma_frequency_eV": 4.32, "rms_fermi_velocity_1e5_m_per_s": 3.49, "resistivity_times_mean_free_path_1e-16_ohm_m2": 10.6, "lowest_plasma_frequency_eV": 3.34, "highest_plasma_frequency_eV": 4.97, "resistivity_times_mean_free_path_along_best_axis_1e-16_ohm_m2": 8.31, "resistivity_times_mean_free_path_along_worst_axis_1e-16_ohm_m2": 19.0}, "structure": {"cell": {"a": 3.708, "b": 3.992, "c": 4.026}, "sites": [["Zr", "1a", 0, 0, 0], ["Rh", "1f", 0.5, 0.5, 0], ["Ir", "1d", 0.5, 0, 0.5], ["Cu", "1g", 0, 0.5, 0.5]], "relaxed_in": "r²SCAN", "starting_structure": "a calculated one from the Alexandria database"}, "ground_state": {"method": "r²SCAN", "program": "dft", "energy_above_hull_meV_per_atom": 27, "magnetic_order": "none"}, "notes_on_the_results": {"notes": ["The plasma frequency is 4.97 eV along b, 4.48 along c and 3.34 along a, with a root mean square of 4.32. On their own k-mesh, these sums have 0.87 states per eV and atom at the Fermi level.", "The resistivity times λ is 8.31 × 10⁻¹⁶ Ω m² along b, 9.13 along c and 19.0 along a, with a harmonic mean of 10.6."]}, "run_times": {"this_property": ["r²SCAN single point with band energies, 3 runs (4 atoms, 686 k-points): from 10 s (bands at 205 k-points) to 19 s (bands at 320 k-points) on 4 vCPUs (AMD EPYC), summing to 40 s.", "BoltzTraP2, band interpolation and Boltzmann transport, 2 runs (4 atoms, 5 bands): 11 s (205 irreducible k-points) and 12 s (544 irreducible k-points) on 4 vCPUs (AMD EPYC).", "Together these used 4.2 vCPU-minutes."]}}